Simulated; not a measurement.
{"formula": "BiAs2S4", "space_group": "P1", "property": "band gap under pressure", "method": {"name": "r²SCAN+rVV10, from cells of slightly less and more volume with the shape and atoms relaxed, at 0 K", "program": "dft", "known_error": "In our tests of r²SCAN on nine mostly stiff crystals without moments, the gap's dE/d ln V was on average 1.0 eV from the measured one and its dE/dP 7 meV per GPa, though a soft crystal's error per GPa can be many times that."}, "notes": ["The slopes leave out spin–orbit coupling, which can change them.", "The remaining notes are on the crystal's structure and ground state.", "Without spin–orbit coupling, the gap in r²SCAN+rVV10 of a compound of Pb, Bi or Po can be far wider than the real one, as it is in PbTe and Bi₂Te₃.", "With spin–orbit coupling a gap in r²SCAN+rVV10 is usually too narrow, so it needn't be nearer the real one than the gap without."], "structure": {"cell": {"a": 7.033, "b": 7.358, "c": 7.817, "alpha": 98.87, "beta": 109.88, "gamma": 108.39}, "sites": [["Bi", "1a", 0, 0, 0], ["Bi", "1a", 0.2053, 0.4585, 0.7309], ["As", "1a", 0.1472, 0.7736, 0.4078], ["As", "1a", 0.626, 0.3143, 0.3332], ["As", "1a", 0.6443, 0.2437, 0.8476], ["As", "1a", 0.6498, 0.6596, 0.4596], ["S", "1a", 0.2532, 0.7986, 0.1764], ["S", "1a", 0.3595, 0.2219, 0.5792], ["S", "1a", 0.3915, 0.2979, 0.0425], ["S", "1a", 0.5547, 0.9369, 0.8821], ["S", "1a", 0.8205, 0.8031, 0.2839], ["S", "1a", 0.863, 0.1572, 0.693], ["S", "1a", 0.9212, 0.6924, 0.7318], ["S", "1a", 0.9773, 0.4051, 0.3378]], "relaxed_in": "r²SCAN+rVV10", "starting_structure": "a calculated one from the Alexandria database"}, "values": {"gap_slope_with_pressure_meV_per_GPa": -84.2, "gap_slope_with_log_volume_eV": 1.84, "least_direct_gap_slope_with_log_volume_eV": 1.04, "hydrostatic_bulk_modulus_GPa": 21.8}, "ground_state": {"method": "r²SCAN+rVV10", "program": "dft", "energy_above_hull_meV_per_atom": 90, "band_gap_eV": 1.44, "band_gap_with_spin_orbit_eV": 1.01, "magnetic_order": "none"}, "notes_on_the_results": {"notes": ["With 2% less and more volume (steps of 0.02 in ln V), and the shape and atoms relaxed, the pressure changes by +0.47 and −0.40 GPa, which is a bulk modulus of 21.8 GPa. Each 1% of volume changes a by 0.20%, b by 0.39% and c by 0.47%, and the angles too.", "The r²SCAN+rVV10 gap changes by −39 meV when squeezed and by +34 meV when stretched, so dE/d ln V is 1.84 eV and dE/dP is −84.2 meV per GPa.", "The least direct gap changes by −24 meV when squeezed and by +18 meV when stretched, so its dE/d ln V is 1.04 eV and its dE/dP is −47.4 meV per GPa."]}, "run_times": {"this_property": ["r²SCAN+rVV10 relaxation in a fixed cell, 11 runs (14 atoms, 120 k-points): from 27 s (3 steps) to 1.7 min (9 steps) on 16 vCPUs (AMD EPYC), summing to 11 min.", "r²SCAN+rVV10 single point with band energies, 3 runs (14 atoms, 36 k-points, bands at 41 k-points): 10 to 16 s each on 16 vCPUs (AMD EPYC), summing to 39 s.", "Together these used 3.2 vCPU-hours."]}}